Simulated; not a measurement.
{"material": "amorphous Dy₀.₆Ba₀.₄O₁.₃ on 4H-SiC", "family": "amorphous insulators on GaN and silicon carbide", "design": {"channel": "4H-SiC", "host": "Dy", "guest": "Ba", "share": 0.4, "nitrogen": 0}, "what": "one cell of amorphous Dy₀.₆Ba₀.₄O₁.₃", "formula": "Ba16Dy24O52", "method": "Quenched from the melt with the learned potential PET-MAD, which also gave the vibrations, and relaxed with its cell in r²SCAN (our DFT code). The gap with vibrations is from one snapshot, so its difference from the gap at rest is noisy. A gap is at Γ. It passes over one filled level for every 20 anions, and up to as many empty ones that are spread over fewer than ten atoms. The optical permittivity is from r²SCAN in VASP.", "check_against_measurements": {"summary": "Barriers for holes were compared with 18 photoemission values from three groups, mostly of simple oxides on GaN. A change of insulator within one group's values was 0.63 eV off, against 1.03 eV for predicting no change, but among the metal oxides alone it was hardly better than predicting no change. Barriers for electrons failed the same check (1.6 eV off, no better than no change), and oxynitrides, the interface's own dipole and the other properties are unchecked.", "properties": {"barrier for holes": {"bar": "missed, with an error in a change of 0.63 eV, where 0.5 was allowed and predicting no change gives 1.03", "least_change_taken_as_resolved": "0.65 eV"}}, "failed": {"barrier for electrons": "an error in a change of 1.63 eV, against a bar of 0.50 and 1.60 for predicting no change"}}, "known_limit": "Against 12 measured cases on GaN and SiC, ten of this method's conduction edges were within about 0.8 eV, as often high as low. MgO's was about 3 eV too low, and that of an oxide of Al and Ti 1.5 eV too high. So a change in the barrier for electrons between insulators was no better than predicting none. Where our DFT code holds a lanthanide's 4f shell in the core, it uses pslibrary's PAW files with an added f projector. That projector was set by agreement with VASP, so a repeat in VASP isn't wholly independent.", "caveats": ["The learned potential treated Dy as Y. DFT has Dy with its 4f shell in the core, so the edges leave out any 4f levels.", "By our own rule, a cell is partly crystallised if its cations' strongest Bragg peak is over half a perfect crystal's. Glassy ones have 0.15 to 0.4 of it, and some lie between.", "The hybrid's gaps of these glasses can miss those of real films by about 2 eV either way. Silica's is 9.9 eV against a measured 8.9 (Afanas'ev and Stesmans, 2000), and MgO's barriers on GaN are 2.3 eV for holes and 0.1 for electrons, against a measured 1.2 and 2.8 (Supardan and colleagues, 2019)."], "quench_ps": 13.8, "partly_crystallised": false, "density_g_cm3": 6.885, "optical_permittivity_zz": 3.699, "gap_ev": {"r2scan": 3.358, "hse06": 4.283, "dielectric_dependent_pbe0": 5.181, "dielectric_dependent_pbe0_with_vibrations": 4.973}, "cations": {"Ba": {"anions_around": 5.312, "median_bond_angstrom": 2.673}, "Dy": {"anions_around": 5.542, "median_bond_angstrom": 2.268}}, "largest_force_left_ev_angstrom": 0.025, "structure_from_learned_potential": {"lattice_angstrom": [[11.969, 0.0, 0.0], [0.0, 11.969, 0.0], [0.0, 0.0, 11.969]], "sites_fractional": [["O", 0.3057, 0.1182, 0.8547], ["Ba", 0.7187, 0.904, 0.6751], ["O", 0.8304, 0.6144, 0.0013], ["O", 0.9061, 0.0462, 0.2861], ["O", 0.1861, 0.9095, 0.8992], ["O", 0.6698, 0.4464, 0.9936], ["O", 0.3011, 0.336, 0.4305], ["Dy", 0.094, 0.2623, 0.0478], ["Ba", 0.9121, 0.8238, 0.8871], ["Ba", 0.1053, 0.4717, 0.2617], ["O", 0.6367, 0.6188, 0.3499], ["O", 0.058, 0.2462, 0.2774], ["Dy", 0.1191, 0.0563, 0.8203], ["Ba", 0.8507, 0.398, 0.4776], ["Dy", 0.5989, 0.7648, 0.2303], ["O", 0.0842, 0.6152, 0.0982], ["O", 0.0459, 0.4013, 0.5819], ["Dy", 0.1487, 0.7854, 0.0272], ["O", 0.502, 0.1841, 0.0989], ["Ba", 0.4974, 0.277, 0.4941], ["Dy", 0.2912, 0.2982, 0.8531], ["O", 0.4044, 0.264, 0.696], ["O", 0.9444, 0.3686, 0.1012], ["O", 0.5753, 0.7255, 0.0533], ["O", 0.6042, 0.0887, 0.6165], ["Dy", 0.2048, 0.9378, 0.5602], ["O", 0.1479, 0.9984, 0.3969], ["O", 0.7011, 0.7897, 0.8514], ["Dy", 0.475, 0.4335, 0.7349], ["O", 0.2807, 0.4768, 0.7815], ["Ba", 0.6885, 0.4559, 0.2175], ["Ba", 0.5062, 0.9461, 0.4583], ["Ba", 0.3487, 0.0128, 0.0376], ["O", 0.8288, 0.2863, 0.8433], ["O", 0.0826, 0.6974, 0.8418], ["O", 0.8691, 0.2242, 0.6093], ["Dy", 0.8575, 0.4323, 0.9579], ["O", 0.2625, 0.5805, 0.3555], ["Ba", 0.2271, 0.7786, 0.3305], ["O", 0.1865, 0.7615, 0.5774], ["O", 0.6407, 0.772, 0.5382], ["Ba", 0.2407, 0.5024, 0.56], ["O", 0.4791, 0.4614, 0.2331], ["O", 0.9346, 0.0253, 0.8155], ["Dy", 0.6136, 0.8962, 0.9698], ["O", 0.4413, 0.7623, 0.3212], ["Ba", 0.0052, 0.6584, 0.647], ["O", 0.2116, 0.1481, 0.124], ["O", 0.6315, 0.9453, 0.1832], ["O", 0.6415, 0.1373, 0.8521], ["O", 0.9731, 0.1171, 0.0718], ["Dy", 0.4536, 0.0797, 0.7447], ["Dy", 0.7108, 0.2242, 0.6986], ["O", 0.5617, 0.593, 0.775], ["O", 0.7792, 0.9588, 0.9976], ["O", 0.1114, 0.064, 0.6405], ["O", 0.4589, 0.3624, 0.9044], ["Dy", 0.884, 0.2219, 0.2119], ["Dy", 0.6185, 0.1312, 0.2224], ["O", 0.9924, 0.4646, 0.8391], ["O", 0.2013, 0.9005, 0.1591], ["Dy", 0.1473, 0.5444, 0.913], ["Dy", 0.601, 0.2682, 0.974], ["Dy", 0.4448, 0.5764, 0.3679], ["O", 0.7421, 0.2009, 0.0856], ["Ba", 0.9285, 0.0299, 0.5037], ["Dy", 0.0977, 0.0422, 0.2192], ["O", 0.9135, 0.5778, 0.32], ["Ba", 0.3243, 0.7743, 0.7857], ["O", 0.8871, 0.8263, 0.5401], ["Ba", 0.3524, 0.276, 0.2292], ["Ba", 0.146, 0.2229, 0.4786], ["Dy", 0.9167, 0.6634, 0.1534], ["O", 0.4894, 0.1276, 0.344], ["Dy", 0.6615, 0.6275, 0.9254], ["O", 0.7877, 0.7757, 0.2501], ["O", 0.7354, 0.2675, 0.3141], ["O", 0.2241, 0.3915, 0.0183], ["O", 0.2825, 0.6738, 0.9688], ["O", 0.4644, 0.5238, 0.5478], ["Dy", 0.9852, 0.3149, 0.7334], ["O", 0.4776, 0.9348, 0.8616], ["O", 0.8019, 0.5816, 0.564], ["O", 0.9698, 0.8313, 0.1], ["Dy", 0.6253, 0.6014, 0.6013], ["Dy", 0.832, 0.9324, 0.1681], ["Ba", 0.4112, 0.5283, 0.039], ["O", 0.6356, 0.3804, 0.6483], ["Dy", 0.8005, 0.7059, 0.4274], ["O", 0.371, 0.9703, 0.6171], ["O", 0.1012, 0.2399, 0.8601], ["Dy", 0.8383, 0.1187, 0.938]]}, "structure_after_r2scan": {"lattice_angstrom": [[12.302, -0.009, 0.089], [-0.009, 11.906, 0.117], [0.089, 0.117, 11.412]], "sites_fractional": [["O", 0.3067, 0.1194, 0.8558], ["Ba", 0.6939, 0.9021, 0.6685], ["O", 0.8276, 0.6133, 0.9963], ["O", 0.9052, 0.0377, 0.2945], ["O", 0.1919, 0.9076, 0.8839], ["O", 0.6722, 0.4442, 0.9784], ["O", 0.3158, 0.3613, 0.4053], ["Dy", 0.0862, 0.2688, 0.0599], ["Ba", 0.9035, 0.8324, 0.8726], ["Ba", 0.1129, 0.4733, 0.2654], ["O", 0.6207, 0.5787, 0.3675], ["O", 0.0548, 0.2381, 0.2747], ["Dy", 0.1205, 0.0663, 0.8368], ["Ba", 0.8622, 0.4107, 0.467], ["Dy", 0.6073, 0.7456, 0.2627], ["O", 0.0796, 0.6114, 0.096], ["O", 0.0551, 0.397, 0.571], ["Dy", 0.1382, 0.7859, 0.0209], ["O", 0.509, 0.1598, 0.0873], ["Ba", 0.5024, 0.2836, 0.4817], ["Dy", 0.2915, 0.3006, 0.8566], ["O", 0.399, 0.2717, 0.6901], ["O", 0.9315, 0.3732, 0.1108], ["O", 0.583, 0.7162, 0.0679], ["O", 0.5987, 0.0975, 0.6063], ["Dy", 0.2045, 0.9437, 0.578], ["O", 0.1526, 0.0039, 0.4067], ["O", 0.6981, 0.7958, 0.8556], ["Dy", 0.4752, 0.4407, 0.7327], ["O", 0.2862, 0.4858, 0.7902], ["Ba", 0.6822, 0.443, 0.2115], ["Ba", 0.4985, 0.9457, 0.4465], ["Ba", 0.3441, 0.0012, 0.0367], ["O", 0.8316, 0.29, 0.834], ["O", 0.0703, 0.6989, 0.8531], ["O", 0.8707, 0.2303, 0.5994], ["Dy", 0.8569, 0.4344, 0.9522], ["O", 0.2555, 0.5865, 0.3495], ["Ba", 0.2405, 0.785, 0.3403], ["O", 0.1933, 0.7627, 0.5868], ["O", 0.6555, 0.7756, 0.4941], ["Ba", 0.2379, 0.5122, 0.5687], ["O", 0.4808, 0.4421, 0.2151], ["O", 0.9404, 0.0397, 0.8094], ["Dy", 0.6121, 0.8924, 0.9856], ["O", 0.4436, 0.7423, 0.3294], ["Ba", 0.0068, 0.6486, 0.6596], ["O", 0.2008, 0.1407, 0.1111], ["O", 0.6347, 0.9347, 0.2048], ["O", 0.6484, 0.1445, 0.8433], ["O", 0.9655, 0.1213, 0.0695], ["Dy", 0.4527, 0.0856, 0.7422], ["Dy", 0.7117, 0.2317, 0.6843], ["O", 0.5587, 0.6037, 0.7645], ["O", 0.7731, 0.9617, 0.0], ["O", 0.1205, 0.086, 0.6498], ["O", 0.4541, 0.3577, 0.9128], ["Dy", 0.8782, 0.2155, 0.2198], ["Dy", 0.6196, 0.1221, 0.2235], ["O", 0.9962, 0.4651, 0.8309], ["O", 0.1893, 0.8989, 0.1606], ["Dy", 0.1451, 0.5435, 0.9213], ["Dy", 0.6014, 0.2679, 0.9688], ["Dy", 0.4267, 0.5466, 0.3597], ["O", 0.7392, 0.2057, 0.088], ["Ba", 0.9404, 0.0387, 0.5305], ["Dy", 0.09, 0.0395, 0.2227], ["O", 0.9346, 0.5922, 0.3388], ["Ba", 0.336, 0.7709, 0.7802], ["O", 0.8905, 0.8316, 0.5766], ["Ba", 0.3563, 0.2663, 0.2033], ["Ba", 0.1699, 0.2292, 0.4708], ["Dy", 0.9174, 0.658, 0.1539], ["O", 0.48, 0.1258, 0.3372], ["Dy", 0.6622, 0.628, 0.9217], ["O", 0.7911, 0.762, 0.2566], ["O", 0.7276, 0.2579, 0.3232], ["O", 0.2193, 0.3944, 0.0341], ["O", 0.274, 0.6774, 0.9717], ["O", 0.4521, 0.5216, 0.5508], ["Dy", 0.9894, 0.3083, 0.7294], ["O", 0.4864, 0.9371, 0.8622], ["O", 0.8004, 0.5846, 0.5705], ["O", 0.9629, 0.828, 0.0961], ["Dy", 0.6222, 0.595, 0.5683], ["Dy", 0.829, 0.9239, 0.1752], ["Ba", 0.4124, 0.5386, 0.0292], ["O", 0.6316, 0.388, 0.6398], ["Dy", 0.8277, 0.72, 0.4445], ["O", 0.3708, 0.9719, 0.6182], ["O", 0.1074, 0.2506, 0.8645], ["Dy", 0.8341, 0.1229, 0.9353]]}, "run_times": ["r²SCAN and HSE06 on the channel's crystal in our DFT code (8 atoms): 8 s on 16 vCPUs (Intel Xeon).", "melt, quench and vibrations of the glass with PET-MAD, 6 runs (92 atoms): 1,595 to 1,650 s each on 4 vCPUs (AMD EPYC).", "r²SCAN relaxation of the glass in our DFT code, 6 runs (92 atoms): 220 to 432 s each on 16 vCPUs (Intel Xeon).", "levels of the glass in our DFT code, once with HSE06 and twice with dielectric-dependent PBE0, 6 runs (92 atoms): 389 to 775 s each on 16 vCPUs (Intel Xeon).", "melt and quench of the insulator on the channel with PET-MAD, 10 runs (272 atoms): 1,109 to 1,597 s each on 16 vCPUs (AMD EPYC).", "r²SCAN relaxation of the stack in our DFT code, 10 runs (368 atoms): 346 to 741 s each on 16 vCPUs (Intel Xeon)."]}